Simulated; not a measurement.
{"title": "A matched pair for the selective deposition of Mo: MoOCl₄, with no inhibitor, on NH-covered TiN and on SiO₂", "precursor": "MoOCl₄ [tetrachlorooxomolybdenum]", "co-reactant": "H₂ [hydrogen]", "series": ["Selective deposition: MoOCl₄ [tetrachlorooxomolybdenum], with no inhibitor, on two surfaces. The first is each member in turn, and the second is amorphous SiO₂ with 4.1 OH per nm²", "Selective deposition: each precursor, with no inhibitor, on two surfaces. The first is TiN(111), with a full layer of NH in the places of the next N, and the second is amorphous SiO₂ with 4.1 OH per nm²"], "method": "Plane-wave PAW DFT, on periodic slabs. Learned potentials quenched any glass and proposed the poses and paths, and r²SCAN+rVV10 refined the lowest, so it gives the structures, bond lengths and charges. The other functionals' energies are single points on those structures, with hybrids only where the slab has a gap. A lower pose or path may exist, and only a few sorts of first reaction were searched.", "known_errors": "Such calculations failed our test of whether they predict a measured selectivity. A kinetic rule, which we fixed beforehand, turned their energies into a call of growth on one surface, on the other, or with no selectivity. It was right for 22 of 50 published cases (44%), where always saying “no selectivity” is right for 25. Of the 25 selective cases it got 6 and had 3 backwards, and it called 9 of the other 25 selective. Where all the functionals agreed it was right for 19 of 38. On 24 further cases it got 11, as does that same guess. This tests the slabs, the energies and that rule together, and says nothing of any one energy's accuracy. The simpler comparisons of rates that are given here weren't tested themselves, and neither they nor the methods' agreement should be read as a forecast of whether or where a film grows. Each surface is one small, ideal patch, which is taken to stay as it is. A rate is that of the most reactive site that was found, however scarce, so a face with few such sites can seem as reactive as one with many. Steps, grain boundaries, dirt, later reactions, the precursor's decomposition in the gas and the growth of nuclei are left out, so a ratio of first steps' rates isn't a film's selectivity. This method's transition states missed our check against measurements: r²SCAN+rVV10 put 18 of 19, mostly of small molecules on silicon and metals, lower against the gas than experiments do, and was off by 0.38 eV on average (76% of their mean size, or 3.7 decades in a rate at 250 °C), and rev-vdW-DF2 by 0.30 eV (59%). A second check judged r²SCAN+rVV10's mean errors by pass marks that we fixed beforehand. Its measurements are mostly of small molecules, and its desorptions mostly of weakly bound ones, near 200 K. The 55 free-energy barriers to desorption from metals were 22% off, mostly too high, which passes, but is no better than guessing one value for all (rev-vdW-DF2 was 30% off, mostly too low, and misses). Without Au and Ag r²SCAN+rVV10's error is 32%, which would miss. The 31 on bare oxides and graphite were 18% off, which passes (rev-vdW-DF2 was 29% off, and misses). The 20 prefactors of desorption were 1.5 decades off, mostly too high, which only just passes, but is no better than guessing one value for all. The 16 free-energy barriers to a first reaction on metals were 26% off, mostly too low, which misses (rev-vdW-DF2 was 26% off, mostly too low, and misses). The 14 free-energy barriers to a layer's decomposition on metals were 51% off, mostly too high, which misses, and is no better than guessing one value for all (rev-vdW-DF2 was 50% off, and misses). The worst was four times too high, in a perfect layer that left its fragments no free site, and 3 more layers gave no value. The 10 chances that a precursor reacts at a collision were 4.2 decades off, too high in 8, which misses, and is no better than guessing one value for all (rev-vdW-DF2 was 4.0 decades off, too high in 8, and misses). About half of those references are our estimates from the dose that saturates a face, whereas the calculation is for its best site. The 12 chances that H₂ or CH₄ reacts at a collision with a metal were 1.6 decades off, too high in 12, which passes (rev-vdW-DF2 was 1.0 decades off, too high in 10, and passes). The 43 full layers' densities were 27% off, which misses. On metals the outcome was right for 42 of 43 molecules that react on heating, and 18 of 27 that leave whole, which misses. Another 5 of its slowest cases hadn't ended. No rate was checked for a precursor of Mo, Ru or Hf, on a native oxide, or for any precursor on a layer. The SiO₂ slab isn't in its lowest form. The values here count from the slab as it was prepared, unless they say otherwise.", "definitions": "Energies are electronic ones, in eV, with no zero-point term. A binding energy, a top and a reaction energy count from the surface and the molecule apart, and are negative where they lie lower. A reaction's top is its highest saddle, or what stands in for one, and its products may lie higher still. Its barrier is that top above the whole molecule's bound state, as it's given. No barrier was searched between that state and the gas or a path's start, so the desorption barrier is taken as the binding's size. A reaction's values are those of the site where its path was followed, and its product may lie lower at another. A table of the fastest reaction's rates takes each method's own fastest at each temperature. A star marks what is bound to the surface, and ·H a molecule or ligand that has taken up a hydrogen.", "rates": {"about": "Rates are by transition-state theory, from each named method's energies on r²SCAN+rVV10's structures, with a value for each temperature. The spread is the range of the methods' logarithms. rev-vdW-DF2 and optB88-vdW are close kin, so their agreement shows little. Gases are ideal, with their translation, rigid rotation, symmetry number and spin. Calculated vibrations are r²SCAN+rVV10's harmonic ones, of the whole molecule and of the surface's light atoms that it engages. A small imaginary one counts as real, and any under 50 cm⁻¹ is raised to that. Estimated vibrations come from a rule of ours, which turns a gas's rigid motions into soft vibrations and is fitted to calculated ones, so their prefactors are only typical ones. On 919 calculated states, most of them outside that fit, it misses the free energy's thermal part by 12% on average (about 13-fold in a rate at 280 °C), and by far more with bulky ligands, so it's shifted to match a like calculated state where there is one. Where H₂ meets a precursor's fragment, the estimate for a top or an added product is instead the median of the like calculated ones, which misses those by 7% on average. Every site is taken to cover 0.2 nm², to match the calculated one, to ignore its neighbours and to trap each molecule that strikes it while it's empty. Desorption follows from that by detailed balance. “At once” marks a constant over kT/h, about 10¹³ s⁻¹, where this theory fails and no spread is given. A reaction's rate is how fast an unreacted site is converted for good, if that were its only reaction. A product can fall back until its by-product leaves, or until a further step uses it up, which is assumed to take a second. Only the time that a site spends unreacted is counted, so a rate can exceed that step's. The rate includes the wait for a molecule, so it can't exceed the collisions, and methods that all reach that limit may still differ on the barrier. Tunnelling, other conformers and a weakly bound molecule's free gliding are left out, so the spread isn't the whole error. These are single steps on an ideal face, and not rates of growth.", "celsius": [250, 400, 550], "pressures_Pa": {"precursor": 10, "co-reactant": 100}}, "surfaces": {"NH-covered TiN": {"is": "TiN(111), with a full layer of NH in the places of the next N", "note": "The full, ordered layer is an idealised ending.", "work_function_eV": {"r²SCAN+rVV10": 2.49}}, "SiO₂": {"is": "amorphous SiO₂ with 4.1 OH per nm²", "note": "This is one patch of 1.5 nm² of one glass, whose sites differ from each other and from other patches'. It has strained small rings, and hollows about 5 Å deep.", "slab's_band_edges_from_the_vacuum_eV": {"r²SCAN+rVV10": {"highest_filled": -8.15, "lowest_empty": -1.93}, "HSE06-D3(BJ)": {"highest_filled": -9.09, "lowest_empty": -1.75}}}}, "precursor_on_the_clean_surfaces": {"NH-covered TiN": {"cell": "0.93 nm², 120 atoms before the gas, 3×3 k-points and 540 eV", "doubts": ["Some of these results are doubtful; see the notes after them."], "whole_molecule": {"held_by": "its charge, as an ion, with 7 hydrogen bonds between its Cl and the face's H", "shortest_distances_Å": {"its Cl to the face's H": 2.48}, "its_most_stretched_bond": "Mo–Cl, by 3%", "bader_charge_of_the_bound_molecule_e": -0.84, "binding_energy_eV": {"r²SCAN+rVV10": -2.89, "rev-vdW-DF2": -2.34, "optB88-vdW": -2.58, "spread": "0.55 eV (19%)"}, "vibrations": "calculated", "desorption": {"log10_prefactor_per_second_at_400_C": 16.4, "log10_rate_constant_per_second": {"r²SCAN+rVV10": [-10.0, -4.1, -0.4], "rev-vdW-DF2": [-4.8, 0.0, 2.9], "optB88-vdW": [-7.1, -1.8, 1.5], "spread": [5.2, 4.1, 3.3]}}}, "fastest_reaction_by_r²SCAN+rVV10_at_400_C": {"equation": "N–H* + MoOCl₄ → N–MoOCl₃* + HCl", "doubts": ["Some of these results are doubtful; see the notes after them."], "sort": "exchange of its Cl with the face's N–H", "lengths_at_its_top_Å": {"N–H, parting": 3.07, "H–Cl, forming": 1.29, "Mo–N, forming": 4.0}, "barrier_eV": {"r²SCAN+rVV10": 2.34, "rev-vdW-DF2": 2.17, "optB88-vdW": 2.16, "spread": "0.18 eV (8%)"}, "top_eV": {"r²SCAN+rVV10": -0.55, "rev-vdW-DF2": -0.18, "optB88-vdW": -0.42, "spread": "0.37 eV (67%)"}, "reaction_energy_with_the_by_product_in_the_gas_eV": {"r²SCAN+rVV10": -0.92, "rev-vdW-DF2": -0.54, "optB88-vdW": -0.69, "spread": "0.38 eV (41%)"}, "the_same_with_the_product_settled_to_a_lower_form_which_the_rates_do_not_use_eV": {"r²SCAN+rVV10": -1.45, "rev-vdW-DF2": -1.13, "optB88-vdW": -1.27, "spread": "0.32 eV (22%)"}, "desorption_barrier_of_the_by_product_eV": {"r²SCAN+rVV10": 0.46, "rev-vdW-DF2": 0.41, "optB88-vdW": 0.47, "spread": "0.06 eV (13%)"}, "vibrations": "calculated", "log10_prefactor_per_second_at_400_C": 14.1, "notes_on_the_results": {"doubts": ["Its saddle is very loose, or another motion's."]}}, "note_on_the_rates": "They take the molecule to wait as the bound ion, whose coverage isn't known. An empty site's rate, which is an upper limit, has a log10 of 4.1 at 400 °C in r²SCAN+rVV10.", "log10_rate_of_the_fastest_reaction_per_site_per_second": {"r²SCAN+rVV10": [-7.9, -3.0, 0.1], "rev-vdW-DF2": [-6.3, -1.7, 1.1], "optB88-vdW": [-6.2, -1.7, 1.2], "spread": [1.7, 1.3, 1.1]}, "other_reactions": [{"equation": "N–H* + MoOCl₄ → N–MoCl₄(OH)*", "r²SCAN+rVV10": {"top_eV": -1.59, "reaction_energy_eV": -1.64}, "notes_on_the_results": {"doubts": ["At 400 °C its product mostly falls back."]}}], "notes_on_the_results": {"doubts": ["The bound molecule is an ion, with a Bader charge of -0.8 e and no bond to the face. Its periodic images repel it, so a lone one would bind more strongly."]}}, "SiO₂": {"cell": "1.45 nm², 101 atoms before the gas, 1×1 k-points and 540 eV", "whole_molecule": {"held_by": "1 bond between its Mo and the face's O and 1 hydrogen bond between its Cl and the face's H", "shortest_distances_Å": {"its Mo to the face's O": 2.42, "its Cl to the face's H": 2.36}, "its_most_stretched_bond": "Mo–Cl, by 4%", "bader_charge_of_the_bound_molecule_e": -0.02, "binding_energy_eV": {"r²SCAN+rVV10": -0.96, "rev-vdW-DF2": -0.78, "optB88-vdW": -0.95, "HSE06-D3(BJ)": -0.97, "ωB97M-V": -0.99, "spread": "0.21 eV (22%)"}, "vibrations": "calculated", "desorption": {"log10_prefactor_per_second_at_400_C": 17.2, "log10_rate_constant_per_second": {"r²SCAN+rVV10": [9.2, 11.0, 12.1], "rev-vdW-DF2": [10.9, 12.3, 13.2], "optB88-vdW": [9.3, 11.0, 12.1], "HSE06-D3(BJ)": [9.0, 10.9, 12.0], "ωB97M-V": [8.9, 10.7, 11.9], "spread": [2.0, 1.6, 1.3]}}}, "fastest_reaction_by_r²SCAN+rVV10_at_400_C": {"equation": "O–H* + MoOCl₄ → O–MoOCl₃* + HCl", "doubts": ["Some of these results are doubtful; see the notes after them."], "sort": "exchange of its Cl with the face's O–H", "lengths_at_its_top_Å": {"O–Mo, forming": 3.18}, "barrier_eV": {"r²SCAN+rVV10": 0.66, "rev-vdW-DF2": 0.58, "optB88-vdW": 0.61, "HSE06-D3(BJ)": 0.63, "ωB97M-V": 0.68, "spread": "0.10 eV (15%)"}, "top_eV": {"r²SCAN+rVV10": -0.3, "rev-vdW-DF2": -0.2, "optB88-vdW": -0.33, "HSE06-D3(BJ)": -0.34, "ωB97M-V": -0.31, "spread": "0.14 eV (47%)"}, "reaction_energy_with_the_by_product_in_the_gas_eV": {"r²SCAN+rVV10": 0.03, "rev-vdW-DF2": 0.08, "optB88-vdW": -0.03, "HSE06-D3(BJ)": -0.04, "ωB97M-V": -0.06, "spread": "0.14 eV"}, "the_same_with_the_product_settled_to_a_lower_form_which_the_rates_do_not_use_eV": {"r²SCAN+rVV10": -0.5, "rev-vdW-DF2": -0.35, "optB88-vdW": -0.5, "HSE06-D3(BJ)": -0.54, "ωB97M-V": -0.63, "spread": "0.28 eV (56%)"}, "desorption_barrier_of_the_by_product_eV": {"r²SCAN+rVV10": 0.5, "rev-vdW-DF2": 0.4, "optB88-vdW": 0.44, "HSE06-D3(BJ)": 0.42, "ωB97M-V": 0.36, "spread": "0.14 eV (28%)"}, "vibrations": "calculated", "log10_prefactor_per_second_at_400_C": 13.0, "notes_on_the_results": {"doubts": ["Its top is that of an earlier step, on the one way that DFT traced back from its path's start, and another way might be lower."]}}, "log10_rate_of_the_fastest_reaction_per_site_per_second": {"r²SCAN+rVV10": [1.4, 1.0, 0.8], "rev-vdW-DF2": [0.5, 0.3, 0.2], "optB88-vdW": [1.8, 1.3, 1.0], "HSE06-D3(BJ)": [1.9, 1.4, 1.1], "ωB97M-V": [1.6, 1.1, 0.9], "spread": [1.4, 1.1, 0.9]}, "other_reactions": [{"equation": "O–H* + MoOCl₄ → O–MoCl₄(OH)*", "doubts": ["Some of these results are doubtful; see the notes after them."], "r²SCAN+rVV10": {"top_eV": -0.11, "reaction_energy_eV": -0.13}, "notes_on_the_results": {"doubts": ["At 400 °C its product mostly falls back.", "Its product is only a shoulder just past the saddle, and no settled form of it was found."]}}]}}, "co_reactant_on_the_clean_surface": {"NH-covered TiN": {"cell": "0.93 nm², 120 atoms before the gas, 3×3 k-points and 540 eV", "whole_molecule": {"held_by": "no bond or hydrogen bond, going by distances", "shortest_distances_Å": {"its H to the face's H": 2.31}, "bader_charge_of_the_bound_molecule_e": 0.0, "binding_energy_eV": {"r²SCAN+rVV10": -0.06, "rev-vdW-DF2": -0.06, "optB88-vdW": -0.07, "spread": "0.01 eV"}, "vibrations": "calculated", "desorption": {"log10_prefactor_per_second_at_400_C": 12.5, "log10_rate_constant_per_second": {"r²SCAN+rVV10": ["at once", 12.9, 12.8], "rev-vdW-DF2": [13.0, 12.9, 12.8], "optB88-vdW": [12.9, 12.8, 12.7], "spread": [null, 0.1, 0.1]}}}, "reactions": "None was found, of the sorts that are searched."}}, "co_reactant_on_what_the_precursor_leaves_at_250_C": {"SiO₂": {"the_fragment": "It's the product of O–H* + MoOCl₄ → O–MoOCl₃* + HCl. The fragment is taken as given. By r²SCAN+rVV10 at 250 °C and 10 Pa it forms at 10^1.4 s⁻¹ for each site. That first reaction has doubts of its own. An atom that is called the face's may be the fragment's.", "cell": "1.45 nm², 105 atoms before the gas, 1×1 k-points and 540 eV", "whole_molecule": {"held_by": "no bond or hydrogen bond, going by distances", "shortest_distances_Å": {"its H to the face's Cl": 3.47}, "bader_charge_of_the_bound_molecule_e": 0.0, "binding_energy_eV": {"r²SCAN+rVV10": -0.02, "rev-vdW-DF2": -0.02, "optB88-vdW": -0.03, "HSE06-D3(BJ)": -0.04, "ωB97M-V": -0.03, "spread": "0.02 eV"}, "vibrations": "calculated", "desorption": {"log10_prefactor_per_second_at_400_C": 11.1, "log10_rate_constant_per_second": {"r²SCAN+rVV10": [12.0, 11.8, 11.6], "rev-vdW-DF2": [11.9, 11.8, 11.6], "optB88-vdW": [11.9, 11.7, 11.6], "HSE06-D3(BJ)": [11.8, 11.7, 11.5], "ωB97M-V": [11.9, 11.7, 11.6], "spread": [0.2, 0.1, 0.1]}}}, "fastest_reaction_by_r²SCAN+rVV10_at_400_C": {"equation": "MoOCl₃* + H₂ → MoHOCl₂* + HCl", "sort": "transfer of its hydrogen to the fragment's Cl", "lengths_at_its_top_Å": {"H–H, parting": 0.79, "H–Cl, forming": 2.05, "Mo–H, forming": 2.06}, "barrier_eV": {"r²SCAN+rVV10": 1.24, "rev-vdW-DF2": 1.26, "optB88-vdW": 1.28, "HSE06-D3(BJ)": 1.26, "ωB97M-V": 1.21, "spread": "0.07 eV (6%)"}, "top_eV": {"r²SCAN+rVV10": 1.21, "rev-vdW-DF2": 1.24, "optB88-vdW": 1.25, "HSE06-D3(BJ)": 1.22, "ωB97M-V": 1.18, "spread": "0.07 eV (6%)"}, "reaction_energy_with_the_by_product_in_the_gas_eV": {"r²SCAN+rVV10": 1.04, "rev-vdW-DF2": 1.02, "optB88-vdW": 1.09, "HSE06-D3(BJ)": 0.84, "ωB97M-V": 0.74, "spread": "0.35 eV (34%)"}, "desorption_barrier_of_the_by_product_eV": {"r²SCAN+rVV10": 0.39, "rev-vdW-DF2": 0.35, "optB88-vdW": 0.45, "HSE06-D3(BJ)": 0.42, "ωB97M-V": 0.39, "spread": "0.10 eV (26%)"}, "vibrations": "calculated", "log10_prefactor_per_second_at_400_C": 8.9}, "log10_rate_of_the_fastest_reaction_per_site_per_second": {"r²SCAN+rVV10": [-8.8, -6.0, -4.2], "rev-vdW-DF2": [-9.0, -6.2, -4.3], "optB88-vdW": [-9.1, -6.2, -4.4], "HSE06-D3(BJ)": [-8.8, -6.0, -4.2], "ωB97M-V": [-8.5, -5.8, -4.0], "spread": [0.6, 0.4, 0.4]}, "other_reactions": [{"equation": "MoOCl₃* + H₂ → MoHCl₃(OH)*", "r²SCAN+rVV10": {"top_eV": 2.19, "reaction_energy_eV": 1.09}, "notes_on_the_results": {"doubts": ["At 400 °C its product mostly falls back."]}}]}}, "comparison": {"about": "These are calculated steps on ideal slabs, and no forecast of whether or where a film grows, even where the methods agree. A rule that we built on such steps called 22 of 50 published cases of selective deposition rightly (44%), where always saying “no selectivity” gets 25. What follows comes from the same states as the rates above. The precursor's uptake is how often an empty site gains it for at least a second. Where the bound molecule stays that long, every collision is assumed to count, less any that a calculated saddle before that state turns back. Otherwise it's the collisions times the chance of its likeliest reaction that leaves its central atom there. It has a range where a product can fall back or carry that atom off, or where the whole molecule, if it ignored its neighbours, would fill most sites but leaves within a second, as the further step that uses that state up takes a second or no time. Where r²SCAN+rVV10 has a by-product leave within that second, its calculated exit is the further step, and gives no range.", "log10_of_the_precursor's_uptake_on_NH-covered TiN_over_that_on_SiO₂": {"r²SCAN+rVV10": [2.7, 3.1, 3.3], "rev-vdW-DF2": [3.6, 3.8, "2.0 to 3.8"], "optB88-vdW": [2.4, 2.8, 2.5], "spread": [1.2, 1.0, 1.3]}, "at_400_C": "By r²SCAN+rVV10, on NH-covered TiN the precursor binds by 2.9 eV and stays, and is assumed to be taken up at every collision, which is an upper limit, as any barrier on its way in is left out. On NH-covered TiN it has no bond, and is held only as an ion (-0.8 e), so that binding probably weakens as more arrive, and no hybrid checked it. On SiO₂ the precursor is taken up by reacting (O–H* + MoOCl₄ → O–MoOCl₃* + HCl), at about 10^1 s⁻¹. On SiO₂ that reaction may have an easier way than the one that is given, so the rate may be too low. Its calculated uptake is at least tenfold faster on NH-covered TiN by all 3 methods. It's over 1 s⁻¹ on both by all 3 methods."}, "run_times": {"about": "Measured hours of all the calculations that this pair draws on, most of which other records share. A card is a GPU.", "programs": ["dft", "dft", "PET-MAD-S 1.6.0", "simple-dftd3 1.7"], "r²SCAN+rVV10": {"core_hours": 1618.0}, "rev-vdW-DF2": {"core_hours": 62.13}, "optB88-vdW": {"core_hours": 59.23}, "HSE06-D3(BJ)": {"core_hours": 8.16, "card_hours": 0.06}, "ωB97M-V": {"core_hours": 15.48, "card_hours": 0.13}, "searches, and other runs": {"core_hours": 187.79, "card_hours": 0.1}}}